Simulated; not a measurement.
{"formula": "AgGaSiS4", "space_group": "I-4", "property": "point defect", "of": {"defect": "Ni on Ga's site"}, "method": {"name": "HSE06 supercell at one k-point, with the atoms held where r²SCAN left them after a search in PBEsol, and corrected for its size", "program": "VASP 6.6.1, with our DFT code for the band gap and the permittivities, and pydefect 0.10.1 for the correction", "known_error": "Twelve levels of V to Ni in five semiconductors, none an oxide or halide, lay 0.2 eV too near the valence band on average and up to 0.75."}, "notes": ["Charges from +3 to −3 were calculated, in a supercell of 56 atoms whose images lie 11.5 Å apart. There, at one mean-value k-point, away from Γ, VASP relaxed 32 defect structures with PBEsol, and then, with r²SCAN, the best at each charge that the defect held. A relaxation stops, often at its first step in the second functional, once it is predicted to gain under 4 meV more in the first or 8 meV in the second, and that gain is counted. One that runs out of steps may have up to 50 meV left. The size correction (after Kumagai and Oba) uses a static permittivity of 8.1 to 8.2 by axis.", "VASP then ran HSE06 on five of the defect's structures and on the perfect cell, with the atoms held. Those are the states that were stable in r²SCAN or might become so, with any other spin that lay lowest in PBEsol but that neither of the two could hold, and the hybrid hasn't tested any other charge. The valence-band top is the perfect cell's highest level, moved by r²SCAN's step from its k-point to the true top, and the gap of 3.6 eV is HSE06's by our DFT code.", "Where Ni has a partly filled d or f shell, its levels are less sure, since its structures and spins come from semilocal functionals, and a hybrid too can misplace such a shell.", "Only the nearest neighbours are listed, so longer bonds may be left out.", "The remaining notes are on the crystal's structure and ground state.", "r²SCAN puts Cu's and Ag's filled d levels too high, so such a compound's gap is typically 0.6 to 1.1 eV too narrow, and can close."], "caution": "Some of these results are doubtful; see the notes after them.", "structure": {"cell": {"a": 5.735, "c": 9.425}, "sites": [["Ag", "2a", 0, 0, 0], ["Ga", "2b", 0, 0, 0.5], ["Si", "2c", 0, 0.5, 0.25], ["S", "8g", 0.2093, 0.253, 0.3617]], "relaxed_in": "r²SCAN", "starting_structure": "a calculated one from the Alexandria database"}, "values": {"host_band_gap_eV": 3.56, "stable_charges": [0, -1, -2], "transition_levels": [{"charges": "0/-1", "above_valence_band_eV": 0.75, "below_conduction_band_eV": 2.81}, {"charges": "-1/-2", "above_valence_band_eV": 3.06, "below_conduction_band_eV": 0.5}]}, "ground_state": {"method": "r²SCAN", "program": "our DFT code", "energy_above_hull_meV_per_atom": 0, "magnetic_order": "none"}, "notes_on_the_results": {"notes": ["As the Fermi level rises through the gap, the defect's charge goes from 0 to −1, then −2. (0/−1) lies 0.75 eV above the valence-band top and 2.81 eV below the conduction-band bottom. (−1/−2) lies 3.06 eV above the valence-band top and 0.50 eV below the conduction-band bottom. No positive state was found to be stable in the gap (though the crossing (+1/0) lies only 0.02 eV inside the valence band).", "Counting from the valence-band top, the study from r²SCAN's energies, in the same gap, has (+1/0) at 0.44 eV; (0/−1) at 1.28 eV; (−1/−2) at 3.01 eV.", "At a charge of −1, with two unpaired electrons and 86% of the atoms' spin on one Ni, it has 4 S at 2.23 to 2.27 Å, where Ga had 4 S at 2.29 Å. At a charge of −2, with one unpaired electron and 95% of the atoms' spin on one Ni, it has 4 S at 2.24 Å, where Ga had 4 S at 2.29 Å. At a charge of 0, with three unpaired electrons and 64% of the atoms' spin on one Ni, it has 4 S at 2.21 Å, where Ga had 4 S at 2.29 Å.", "In HSE06 some of the charge is in a band at a charge of +3, so that state is left out.", "HSE06 often makes so wide a gap too narrow, by a few tenths of an eV or, in the widest, by over 2 eV, so levels may lie further from one edge or both than is given, and one just inside the true gap may be missed."]}, "run_times": {"this_property": ["Our DFT code, r²SCAN single point (7 atoms, 4×4×4 k-mesh): 6 s on 4 vCPUs (AMD EPYC).", "Our DFT code, HSE06 single point with band energies (7 atoms, 4×4×4 k-mesh, bands at 3 k-points): 27 s on 16 vCPUs (AMD EPYC).", "Our DFT code, r²SCAN single point with band energies (7 atoms, 5×5×5 k-mesh, bands at 4 k-points): 7 s on 4 vCPUs (AMD EPYC).", "Our DFT code, r²SCAN DFPT Γ-point phonons, permittivity and Born charges with their ground state (7 atoms, 4×4×4 k-mesh, further k-points of its own for the field's response): 15 s on 16 vCPUs (AMD EPYC).", "pydefect, finite-size charge corrections, 42 runs: 2 s each on 4 vCPUs (Intel Xeon), summing to 84 s.", "Its runs, timed or not, include those on the perfect crystal, and the semilocal search for the defect's structures."]}}